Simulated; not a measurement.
{"formula": "TiCu2Zn", "space_group": "F-43m", "property": "orbital make-up of the electronic states", "method": {"name": "r²SCAN, with Löwdin's projections of the states", "program": "our DFT code", "known_error": "In our tests on 61 crystals, our DFT code and VASP agreed within 0.05 eV on a centre and 1 point on a share nine times in ten, but another choice of orbitals often changes a share by 10 to 60% of itself, and typically moves a centre by 0.1 eV, or by 0.3 for an early metal's d and 0.7 for a metal's p."}, "notes": ["Our DFT code projects the states on free atoms' orbitals, made orthogonal by Löwdin's method, and our own script averages over energy, so counts and shares are approximate.", "A shell's centre is the mean energy of the middle 80% of its filled states, over all its element's atoms, and its marks are the means around their 10% and 90% points. Its count includes its share of the bonds, so a formally empty shell has one too.", "In our tests against measurement (in arXiv:1505.05245 and arXiv:2007.11150), r²SCAN put the d states of Zn and Cd 1.6 to 3.2 eV too high.", "Energies are from the Fermi level, and states are counted down to −12 eV, or −17 for Ti 3d and Zn 3d. A shell may have gaps between its marks, so its centre is a mean and needn't be a level. Weight in a distant band can pull a mark far out, and the centre too.", "Densities of states are of both spins, and are converged to about 5%, except beside narrow peaks and in dips. Those at the Fermi level are averaged over about 0.1 eV, so beside a steep edge they take in its tail.", "The rest of the states lies in shells that aren't named, such as most elements' outer s, or in no orbital, as between the atoms. Most metals' empty p shells aren't projected on, so their neighbours' counts and shares take in part of that weight."], "structure": {"cell": {"a": 5.933}, "sites": [["Ti", "4a", 0, 0, 0], ["Cu", "4b", 0.5, 0.5, 0.5], ["Cu", "4c", 0.25, 0.25, 0.25], ["Zn", "4d", 0.75, 0.75, 0.75]], "relaxed_in": "r²SCAN", "starting_structure": "a calculated one from the Open Quantum Materials Database"}, "values": {"filled_shells": {"Ti 3d": {"electrons_per_atom": 3.3, "centre_eV": -1.79, "lower_mark_eV": -5.1, "upper_mark_eV": -0.2}, "Cu 3d": {"electrons_per_atom": 9.7, "centre_eV": -3.24, "lower_mark_eV": -4.2, "upper_mark_eV": -2.2}, "Zn 3d": {"electrons_per_atom": 9.9, "centre_eV": -7.56, "lower_mark_eV": -7.7, "upper_mark_eV": -7.3}}, "states_at_the_fermi_level_per_eV_per_atom": 0.44, "mean_states_per_eV_per_atom_in_ranges_from_the_fermi_level": {"−1.5 to 0 eV": 0.6, "−0.3 to 0 eV": 0.5, "0 to 0.3 eV": 0.3, "0 to 1.5 eV": 0.77}, "shares_at_the_fermi_level_percent": {"Ti 3d": 68, "Cu 3d": 14, "Zn 3d": 1, "the rest": 17}, "states_at_the_fermi_level_per_eV_per_atom_of_its_element": {"Ti 3d": 1.21, "Cu 3d": 0.12, "Zn 3d": 0.018}}, "ground_state": {"method": "r²SCAN", "program": "our DFT code", "energy_above_hull_meV_per_atom": 60, "magnetic_order": "none"}, "notes_on_the_results": {"notes": ["Within 1.5 eV of the Fermi level the density of states, per eV and atom and averaged over about 0.1 eV, is highest (2.10) at +1.40 eV. Within 1.5 eV of the Fermi level it is lowest (0.25) at +0.30 eV.", "The remaining notes are on the crystal's structure and ground state.", "The crystal lies 60 meV per atom above another structure of this formula, one from the Materials Project in space group Fm-3m."]}, "run_times": {"this_property": ["Our DFT code, r²SCAN single point with density of states (4 atoms, 10×10×10 k-mesh, 19×19×19 k-mesh for the density of states): 30 s on 4 vCPUs (Intel Xeon)."]}}